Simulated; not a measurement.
{"formula": "CaGaI3", "space_group": "C2/m", "property": "orbital make-up of the electronic states", "method": {"name": "r²SCAN+rVV10, with Löwdin's projections of the states", "program": "our DFT code", "known_error": "In our tests on 61 crystals, our DFT code and VASP agreed within 0.05 eV on a centre and 1 point on a share nine times in ten, but another choice of orbitals often changes a share by 10 to 60% of itself, and typically moves a centre by 0.1 eV, or by 0.3 for an early metal's d and 0.7 for a metal's p."}, "notes": ["Our DFT code projects the states on free atoms' orbitals, made orthogonal by Löwdin's method, and our own script averages over energy, so counts and shares are approximate.", "A shell's centre is the mean energy of the middle 80% of its filled states, over all its element's atoms, and its marks are the means around their 10% and 90% points. Its count includes its share of the bonds, so a formally empty shell has one too.", "Energies are from the valence-band top, and states are counted down to −17 eV. A shell may have gaps between its marks, so its centre is a mean and needn't be a level. Weight in a distant band can pull a mark far out, and the centre too.", "The shares of the highest filled and the lowest empty state are means over any states that are degenerate with them. Those within 0.3 eV can differ, since a flatter band nearby can outweigh that state.", "The rest of the states lies in shells that aren't named, such as most elements' outer s, or in no orbital, as between the atoms. Most metals' empty p shells aren't projected on, so their neighbours' counts and shares take in part of that weight.", "The empty d shell of Ca is projected on for the shares, and not for the counts.", "The d shell of Ca is wide enough to take in part of the neighbours' states, so its weight in the filled states can be too high.", "These states are calculated without spin–orbit coupling, which would split I 5p.", "The remaining notes are on the crystal's structure and ground state.", "The gap of a halide in r²SCAN+rVV10 is typically 25 to 35% too narrow, by our tests."], "values": {"filled_shells": {"Ga 4s": {"electrons_per_atom": 2.0, "centre_eV": -3.41, "lower_mark_eV": -5.0, "upper_mark_eV": -0.3}, "Ga 4p": {"electrons_per_atom": 1.1, "centre_eV": null, "lower_mark_eV": null, "upper_mark_eV": -1.8}, "I 5p": {"electrons_per_atom": 5.5, "centre_eV": -2.03, "lower_mark_eV": -3.4, "upper_mark_eV": -1.0}}, "shares_within_0.3_eV_of_the_valence_band_top_percent": {"I 5p": 61, "Ga 4s": 32, "Ca 3d": 4, "Ga 4p": 1, "the rest": 2}, "shares_within_0.3_eV_of_the_conduction_band_bottom_percent": {"Ga 4p": 57, "Ca 3d": 17, "I 5p": 7, "the rest": 20}, "shares_of_the_highest_filled_state_percent": {"I 5p": 62, "Ga 4s": 34, "Ca 3d": 2, "the rest": 2}, "shares_of_the_lowest_empty_state_percent": {"Ga 4p": 61, "Ca 3d": 11, "I 5p": 8, "the rest": 20}}, "structure": {"cell": {"a": 7.842, "b": 13.359, "c": 7.924, "beta": 108.66}, "sites": [["Ca", "4g", 0, 0.1671, 0], ["Ga", "4h", 0, 0.334, 0.5], ["I", "4i", 0.2298, 0, 0.2395], ["I", "8j", 0.2507, 0.1698, 0.76]], "relaxed_in": "r²SCAN+rVV10", "starting_structure": "a calculated one from the Alexandria database"}, "ground_state": {"method": "r²SCAN+rVV10", "program": "our DFT code", "energy_above_hull_meV_per_atom": 80, "magnetic_order": "none"}, "notes_on_the_results": {"notes": ["Part of Ga 4p lies far down, among the s bands, which pull its lower mark down to −12.2 eV, and can pull its centre too, which comes out at −4.04 eV, so neither is given as a value."]}, "run_times": {"this_property": ["Our DFT code, r²SCAN+rVV10 single point with density of states, 2 runs (10 atoms, 4×4×4 k-mesh, 648-point k-mesh for the density of states): 54 to 73 s each on 16 vCPUs (Intel Xeon).", "Of these, the runs added for the analysis of the shells (methods run: r²SCAN+rVV10) used 19 vCPU-minutes.", "Of these, the runs added for the analysis of the band edges (methods run: r²SCAN+rVV10) used 14 vCPU-minutes.", "A calculation may also rest on runs that weren't added for it."]}}